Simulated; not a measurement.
{"fragment": "cyclo[C(C(C)(CH2))CHCHCCHCH]", "formula": "C9H6", "face": "Ru(10-11)", "about": "Part of a network of reactions for the thermal atomic layer deposition of Ru on itself. The slab was cut from the crystal at rev-vdW-DF2's lattice (a = 2.711, c = 4.276 Å), and is 6.5 Å thick, with its lowest 50% of atoms held. In rev-vdW-DF2 its surface energy is 10% above that of the lowest face that was tried, (0001). In rev-vdW-DF2's tests of this slab with Cl, CO and an adatom, a finer k-mesh than the energies' moved an energy of adsorption by up to 0.02 eV (1.0%), a wider cell (where the site was the same) by 0.008 eV (0.4%), and more held layers by 0.09 eV (4.8%), where the percentages are of those energies' mean size.", "method": "Plane-wave PAW DFT. rev-vdW-DF2 made the structures and vibrations, from starts that learned potentials proposed, and r²SCAN+rVV10, optB88-vdW and RPBE are single points on those structures. optB88-vdW is close kin to rev-vdW-DF2, so their agreement shows little, and RPBE has no dispersion, so it binds large fragments too weakly. A star marks what is adsorbed. Each fragment is alone in its cell on a clean face, where a film that grows is crowded and rough. Energies are electronic, with no zero-point energy unless they say so. The slab is Ru56, with its lowest 28 atoms held, in a cell of 0.93 nm² by 22.5 Å, with a dipole correction. Its k-mesh is 2×2 shifted for structures and 3×3 for energies, which are extrapolated from a Gaussian smearing of 0.2 eV. Each energy had a search for lower electronic states. rev-vdW-DF2's also tested for a magnet, and the other methods have spin only where it found one. Free molecules and solids were relaxed in rev-vdW-DF2 too, in cells and meshes of their own, and each method has one cutoff for them and the slab. Atoms count as bonded within 1.22 times the sum of their covalent radii plus 0.1 Å, and hollows of different stacking aren't told apart. Wavenumbers are with the slab held still, so by the reduced mass the stretch of a bond to one of its atoms is too low, by up to about half where that atom is much the lighter.", "search": "The learned potential PET-MAD relaxed 112 starts, which were made by docking it at random sites. It then tried 96 changes to the lowest. Another learned potential relaxed 144 more starts. DFT relaxed 5 of the proposed structures.", "known_errors": ["Against 9 binding energies of H, O and small molecules on Ru, Rh and Ir, derived from measurements, the mean absolute error was 0.33 eV (29% of the mean size) in rev-vdW-DF2, 0.49 (43%) in r²SCAN+rVV10, 0.33 (29%) in optB88-vdW and 0.29 (25%) in RPBE. In rev-vdW-DF2, all of them were too strong. RPBE's error is mostly that of NH₃ and two alkanes, which it binds too weakly or not at all. In rev-vdW-DF2, 7 differences between them of over 0.2 eV (0.61 on average) were 25% off, and 100% had the right sign. So rev-vdW-DF2 missed our pass mark (0.2 eV and 25%, with differences under 50% off and 85% right in sign). Trends between faces are barely tested. No measured case had a halogen, a precursor or a large ligand, or was on Mo or a compound.", "A random 75 early fragments were searched again, about three times as hard and from another seed. In rev-vdW-DF2 that found a state over 0.1 eV lower (3% of a mean formation energy) in 6 of them, by at most 0.8 eV. The larger ones among them had had about 50 to 65 starts on PET-MAD, where later ones have 112."], "first_starts_that_became_something_else_on_PET-MAD": {"cyclo[C(C(C)(CH2))CHCCCHCH]* + H*": 7, "cyclo[C(C(C)(CH2))CCHCCHCH]* + H*": 5, "[C][C]([CH2])[C]1[CH]2[CH][C][CH][CH]12*": 2, "[C]1[CH][CH][C]([C]2[C][CH2]2)[CH][CH]1*": 1, "others": 4}, "formation_energy_eV": {"reaction": "9 CH4(g) → cyclo[C(C(C)(CH2))CHCHCCHCH]* + 15 H2(g)", "rev-vdW-DF2": 7.37, "r²SCAN+rVV10": 8.34, "optB88-vdW": 7.72, "RPBE": 10.89, "range": "3.52 eV, 41% of their mean size (0.97 eV without RPBE)", "signs": "agree"}, "in_rev-vdW-DF2": {"bonded": "C to 4 Ru; C to 1 Ru (×6); C to 2 Ru (×2)", "bonds_to_the_slab_Å": {"C1–Ru(s)": [2.1, 2.16, 2.17, 2.25], "C2–Ru(s)": [2.19], "C3–Ru(s)": [2.28], "C6–Ru(s)": [2.37], "C7–Ru(s)": [2.28], "C9–Ru(s)": [2.19], "C11–Ru(s)": [2.13, 2.17], "C12–Ru(s)": [2.26, 2.32], "C14–Ru(s)": [2.15]}, "own_bonds_Å": {"C1–C2": 1.47, "C2–C3": 1.42, "C2–C6": 1.51, "C6–C7": 1.43, "C7–C9": 1.48, "C9–C11": 1.45, "C11–C12": 1.46, "C6–C14": 1.46, "C12–C14": 1.45}, "bader_charge_e": -1.32, "bader_charges_e": {"C1": -0.56, "C2": -0.05, "C3": -0.14, "C6": -0.07, "C7": -0.11, "C9": -0.12, "C11": -0.27, "C12": -0.17, "C14": -0.12}, "work_function_eV": {"clean": 5.2, "with_it": 4.33}, "d_band_centre_of_the_bonded_atoms_when_clean_eV": -1.38, "largest_move_of_a_slab_atom_Å": 0.17, "wavenumbers_cm-1": "141 173 207 272 292 317 343 376 397 431 472 483 514 558 567 601 638 688 716 748 776 792 851 871 881 927 948 981 1017 1068 1151 1189 1236 1260 1287 1297 1358 1389 1439 2611 3037 3046 3052 3063 3124", "poses_and_their_eV_above_it_on_the_structures_mesh": [["C to 4 Ru; C to 1 Ru (×6); C to 2 Ru (×2)", 0.0], ["C to 4 Ru; C to 1 Ru (×7); C to 3 Ru", 0.12], ["C to 4 Ru; C to 1 Ru (×7); C to 2 Ru", 0.22], ["C to 4 Ru; C to 2 Ru; C to 1 Ru (×5); C to 3 Ru", 0.25], ["C to 3 Ru; C to 1 Ru (×7); C to 2 Ru", 0.33]], "structure_Å": "C1 0.00 0.00 0.93; C2 -0.95 0.45 1.96; C3 -0.97 1.82 2.33; H4 -1.80 2.21 2.92; H5 -0.02 2.34 2.43; C6 -2.19 -0.41 2.02; C7 -2.16 -1.84 2.12; H8 -1.33 -2.32 2.64; C9 -3.41 -2.61 1.90; H10 -3.44 -3.63 2.29; C11 -4.63 -1.96 1.47; C12 -4.68 -0.51 1.62; H13 -5.64 -0.05 2.00; C14 -3.48 0.26 1.89; H15 -3.59 1.28 2.26; Ru(s) 1.32 -1.27 -0.20; Ru(s) 1.31 1.40 -0.24; Ru(s) -1.30 -1.39 0.05; Ru(s) -1.29 1.54 0.08; Ru(s) -3.58 -2.68 -0.28; Ru(s) -6.19 -2.64 0.17; Ru(s) -3.57 0.13 -0.26; Ru(s) -6.24 0.12 0.02"}, "run_times": ["a search for a fragment's poses with the learned potential PET-MAD (71 atoms): 729 s on 16 vCPUs (Intel Xeon).", "relaxations with a learned potential, and not DFT (71 atoms): 17 s on one shared H100.", "rev-vdW-DF2 relaxation of a slab, 6 runs (56 to 71 atoms): 27 to 153 s each on 16 vCPUs (AMD EPYC, Intel Xeon).", "rev-vdW-DF2 single point on a slab, with a search for lower electronic states, 3 runs (56 to 71 atoms): 19 to 406 s each on 16 vCPUs (AMD EPYC).", "r²SCAN+rVV10 single point on a slab, with a search for lower electronic states, 2 runs (56 to 71 atoms): 133 to 134 s each on 16 vCPUs (AMD EPYC).", "optB88-vdW single point on a slab, with a search for lower electronic states, 2 runs (56 to 71 atoms): 45 to 55 s each on 16 vCPUs (AMD EPYC, Intel Xeon).", "RPBE single point on a slab, with a search for lower electronic states, 2 runs (56 to 71 atoms): 65 to 108 s each on 16 vCPUs (Intel Xeon).", "rev-vdW-DF2 force constants of an adsorbate by finite differences in the DFT code, 3 runs (71 atoms): 253 to 1,071 s each on 16 vCPUs (AMD EPYC, Intel Xeon)."]}